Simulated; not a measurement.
{"formula": "ScTi5C6", "space_group": "C2/m", "property": "orbital make-up of the electronic states", "method": {"name": "r²SCAN, with Löwdin's projections of the states", "program": "our DFT code", "known_error": "In our tests on 61 crystals, our DFT code and VASP agreed within 0.05 eV on a centre and 1 point on a share nine times in ten, but another choice of orbitals often changes a share by 10 to 60% of itself, and typically moves a centre by 0.1 eV, or by 0.3 for an early metal's d and 0.7 for a metal's p."}, "notes": ["Our DFT code projects the states on free atoms' orbitals, made orthogonal by Löwdin's method, and our own script averages over energy, so counts and shares are approximate.", "A shell's centre is the mean energy of the middle 80% of its filled states, over all its element's atoms, and its marks are the means around their 10% and 90% points. Its count includes its share of the bonds, so a formally empty shell has one too.", "Energies are from the Fermi level, and states are counted down to −17 eV. A shell may have gaps between its marks, so its centre is a mean and needn't be a level. Weight in a distant band can pull a mark far out, and the centre too.", "Densities of states are of both spins, and are converged to about 5%, except beside narrow peaks and in dips. Those at the Fermi level are averaged over about 0.1 eV, so beside a steep edge they take in its tail.", "The rest of the states lies in shells that aren't named, such as most elements' outer s, or in no orbital, as between the atoms. Most metals' empty p shells aren't projected on, so their neighbours' counts and shares take in part of that weight.", "The d shell of Sc is wide enough to take in part of the neighbours' states, so its weight in the filled states and at the Fermi level can be too high."], "values": {"filled_shells": {"Sc 3d": {"electrons_per_atom": 1.9, "centre_eV": null, "lower_mark_eV": null, "upper_mark_eV": -0.6}, "Ti 3d": {"electrons_per_atom": 2.7, "centre_eV": null, "lower_mark_eV": null, "upper_mark_eV": -0.9}, "C 2p": {"electrons_per_atom": 3.3, "centre_eV": -2.43, "lower_mark_eV": -4.1, "upper_mark_eV": -0.9}}, "states_at_the_fermi_level_per_eV_per_atom": 0.22, "mean_states_per_eV_per_atom_in_ranges_from_the_fermi_level": {"−1.5 to 0 eV": 0.43, "−0.3 to 0 eV": 0.27, "0 to 0.3 eV": 0.16, "0 to 1.5 eV": 0.16}, "shares_at_the_fermi_level_percent": {"C 2p": 61, "Ti 3d": 31, "Sc 3d": 6, "the rest": 2}, "states_at_the_fermi_level_per_eV_per_atom_of_its_element": {"Sc 3d": 0.15, "Ti 3d": 0.16, "C 2p": 0.27}}, "structure": {"cell": {"a": 5.364, "b": 9.293, "c": 5.364, "beta": 109.52}, "sites": [["Sc", "2a", 0, 0, 0], ["Ti", "2d", 0, 0.5, 0.5], ["Ti", "4g", 0, 0.333, 0], ["Ti", "4h", 0, 0.1665, 0.5], ["C", "4i", 0.2572, 0, 0.7444], ["C", "8j", 0.2436, 0.3287, 0.7447]], "relaxed_in": "r²SCAN", "starting_structure": "a calculated one from the Alexandria database"}, "ground_state": {"method": "r²SCAN", "program": "our DFT code", "energy_above_hull_meV_per_atom": 53, "magnetic_order": "none"}, "notes_on_the_results": {"notes": ["Part of Sc 3d lies far down, among the s bands, which pull its lower mark down to −9.4 eV, and can pull its centre too, which comes out at −2.79 eV, so neither is given as a value.", "Part of Ti 3d lies far down, among the s bands, which pull its lower mark down to −7.8 eV, and can pull its centre too, which comes out at −2.60 eV, so neither is given as a value.", "Within 1.5 eV of the Fermi level the density of states, per eV and atom and averaged over about 0.1 eV, is highest (0.70) at the lower end of that range. Within 1.5 eV of the Fermi level it is lowest (0.11) at +0.35 eV."]}, "run_times": {"this_property": ["Our DFT code, r²SCAN single point with density of states (12 atoms, 448 k-points, 2,925-point k-mesh for the density of states): 46 s on 16 vCPUs (AMD EPYC)."]}}